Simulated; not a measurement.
{"title": "The residual resistivity of ZrSi (CrB type) with Zr on sites of Si, 6.2 for each 100 of all its sites, which is 12% of its Si sites", "composition, at.%": {"Zr": 56.2, "Si": 43.8}, "the perfect crystal": "ZrSi (CrB type), Cmcm (63)", "series": ["The residual resistivity of ZrSi (CrB type) with Zr on sites of Si", "The residual resistivity of ZrSi (CrB type) with defects, about 6 for each 100 of all the crystal's sites", "The residual resistivity of silicides with the other element on sites of Si, about 6 for each 100 of all the crystal's sites"], "method": "The Kubo–Greenwood formula, summed by our own script on the levels and velocities of plane-wave PAW DFT in VASP 6.6.1, in r²SCAN, PBEsol and LDA, all on structures that PBEsol relaxed at 400 eV on 2×2×2 k-points. Each method has one self-consistent run on each cell, on 8 other inequivalent k-points, at 400 eV, with a Gaussian smearing of 0.1 eV and the PBE PAW datasets Si and Zr_sv. The runs have no spin, and no moments were tried. A periodic cell conducts perfectly by itself, so each one's conductivity, as a mean over directions, was summed with an added scattering rate η of 0.1 to 0.5 eV (a Lorentzian's half width), and fitted to 1/(ρ + aη) + cη. The result is the cells' mean ρ, and the extrapolation is our own. The atoms are at rest, so it leaves out phonons, as well as grain boundaries, surfaces, spin–orbit coupling and localisation beyond the cell.", "structures found by": "Three supercells of different shapes each had 96 Zr and 96 Si sites. In each, 12 random Si atoms were replaced by Zr. Each cell was shaken and relaxed on the learned potential PET-MAD, and PBEsol then relaxed its atoms and its cell. The disorder is frozen in, and wasn't annealed. We didn't calculate whether the crystal would hold so much, or would hold it in this form, so a real film may instead have other defects, clusters or a second phase.", "our tests": "We compared about 680 of our results with about 3 defects for each 100 sites, in PBEsol, with the dilute limit by another method and program, which they needn't match exactly. In hosts with ample carriers, about 530 defects with no spin gave a median of 0.99 times that limit, with four fifths between 0.78 and 1.22 times, and all between 0.3 and 2.5. Another 70 weak scatterers, whose limit is under 5 µΩ·cm, gave 0.8 to 2.3 times, and 34 that were run with spin 0.2 to 1.9. In semimetals and other hosts with few carriers, 46 gave 0.1 to 3.3 times. That leaves out the cases that we call unresolved and ten whose guests lay in another place, and no larger amount was compared. The functionals share these errors, so their spread is no bound on them.", "lab check": "This method narrowly passed its lab check on crystals. r²SCAN (or PBEsol, for three with moments) was off by a factor of 1.32 on average, where our limit for passing is 1.35, against the measured residual resistivities of 21 crystals with 2 to 26% of vacancies or solutes. It gave 0.6 to 1.3 times the measured value, but 3.5 times for one nitride whose perfect crystal is unstable. It put in the right order all ten pairs that differ only in amount, and whose measured values differ by over 20%. None had interstitials or exchanged atoms, and none was of NiAl, TiN, Ru, Mo, Rh or Ir.", "results": {"r²SCAN": {"the residual resistivity, in µΩ·cm": 172, "the same from each cell alone, µΩ·cm": [170, 176, 171], "the same from η of 0.2 to 0.6 eV, µΩ·cm": 173, "the same for the perfect crystal, which should give zero, µΩ·cm": 5.5, "states at the Fermi level, per eV and atom": 0.48, "the perfect crystal's states there": 0.25}, "PBEsol": {"the residual resistivity, in µΩ·cm": 167, "the same from each cell alone, µΩ·cm": [166, 169, 165], "the same from η of 0.2 to 0.6 eV, µΩ·cm": 167, "the same for the perfect crystal, which should give zero, µΩ·cm": 6.4, "states at the Fermi level, per eV and atom": 0.53, "the perfect crystal's states there": 0.26}, "LDA": {"the residual resistivity, in µΩ·cm": 166, "the same from each cell alone, µΩ·cm": [166, 169, 164], "the same from η of 0.2 to 0.6 eV, µΩ·cm": 166, "the same for the perfect crystal, which should give zero, µΩ·cm": 6.4, "states at the Fermi level, per eV and atom": 0.53, "the perfect crystal's states there": 0.26}}, "the methods' range, as % of their mean": 4, "the resistivity over the number of defects for each 100 of all the sites, µΩ·cm": {"r²SCAN": 28, "PBEsol": 27, "LDA": 27}, "each element's rough share of the states at the Fermi level within the atoms' spheres, in r²SCAN, %": {"Zr": 93, "Si": 7}, "the relaxed cells, in PBEsol": {"density, g/cm³": 5.86, "the perfect crystal's density, g/cm³": 5.74, "swelling over the perfect crystal with as many sites, % by volume (unsure by 0.5 points or more)": 4.4, "the largest principal strain of any cell against the perfect crystal, at equal volumes, % (unsure by up to 2 points)": 2.5, "rms move of the atoms from their sites, Å": 0.19, "shortest and typical distance from an atom of the first element to the nearest of the second, Å": {"Si–Si": [2.35, 2.45], "Si–Zr": [2.56, 2.7], "Zr–Zr": [2.55, 3.0]}}, "the first cell": {"vectors, Å": [[12.957, -4.98, 0.042], [-0.024, 0.061, -15.538], [5.593, 15.047, -0.052]], "atoms, Å": [["Si", 1.85, 0.77, -10.67], ["Si", 7.25, 14.27, -8.77], ["Si", 1.86, 0.85, -6.75], ["Si", 1.93, -0.68, -4.76], ["Si", 1.88, 0.86, -2.9], ["Si", 1.92, 0.87, -14.53], ["Si", 1.93, -0.69, -12.66], ["Si", 3.67, 4.25, -8.67], ["Si", 3.68, 5.77, -6.74], ["Si", 3.68, 4.28, -4.83], ["Si", 3.67, 5.85, -2.96], ["Si", 3.74, 4.36, -0.97], ["Si", 3.67, 4.18, -12.56], ["Si", 5.64, 10.72, -10.89], ["Si", 5.51, 9.3, -8.73], ["Si", 5.49, 9.34, -4.94], ["Si", 5.52, 10.88, -3.02], ["Si", 5.45, 9.36, -1.19], ["Si", 5.53, 10.92, -14.67], ["Si", 5.55, 0.8, -10.62], ["Si", 5.51, -0.75, -8.73], ["Si", 5.53, 0.85, -6.79], ["Si", 5.6, -0.68, -4.9], ["Si", 5.57, 0.85, -2.92], ["Si", 5.47, -0.7, -0.95], ["Si", 5.55, 0.85, -14.5], ["Si", 5.58, -0.73, -12.53], ["Si", 7.49, 5.71, -10.42], ["Si", 7.36, 4.21, -8.6], ["Si", 7.41, 5.86, -6.77], ["Si", 7.46, 4.3, -4.87], ["Si", 7.42, 5.86, -3.01], ["Si", 7.33, 4.39, -0.99], ["Si", 7.52, 4.17, -12.54], ["Si", 9.24, 10.81, -10.7], ["Si", 9.28, 9.31, -8.7], ["Si", 9.27, 10.89, -6.85], ["Si", 9.35, 9.31, -4.95], ["Si", 9.32, 10.88, -3.06], ["Si", 9.41, 9.35, -1.21], ["Si", 9.32, 10.88, -14.68], ["Si", 9.27, 0.77, -10.63], ["Si", 9.28, -0.75, -8.73], ["Si", 9.26, 0.82, -6.78], ["Si", 9.18, -0.69, -4.8], ["Si", 9.2, 0.83, -2.86], ["Si", 9.22, -0.73, -0.92], ["Si", 9.21, 0.84, -14.53], ["Si", 9.22, -0.77, -12.6], ["Si", 11.22, 5.78, -10.56], ["Si", 11.17, 4.27, -8.68], ["Si", 11.16, 5.84, -6.83], ["Si", 11.1, 5.84, -2.92], ["Si", 11.05, 4.33, -0.99], ["Si", 10.89, 5.89, -14.6], ["Si", 12.95, 10.85, -10.76], ["Si", 13.05, 9.3, -8.82], ["Si", 13.0, 10.87, -2.91], ["Si", 12.96, 9.36, -0.98], ["Si", 12.92, 10.93, -14.59], ["Si", 12.87, 9.33, -12.68], ["Si", 13.08, 0.79, -10.62], ["Si", 12.91, -0.73, -8.64], ["Si", 12.88, 0.78, -6.67], ["Si", 12.94, -0.77, -4.77], ["Si", 12.94, 0.82, -2.86], ["Si", 12.98, -0.74, -0.95], ["Si", 12.9, 0.85, -14.63], ["Si", 13.0, -0.74, -12.62], ["Si", 14.64, 5.86, -10.87], ["Si", 14.84, 4.22, -8.81], ["Si", 14.97, 5.76, -6.84], ["Si", 14.73, 4.27, -4.82], ["Si", 14.7, 5.85, -2.83], ["Si", 14.78, 4.34, -0.99], ["Si", 14.7, 5.99, -14.61], ["Si", 14.69, 4.38, -12.73], ["Si", 11.19, -4.23, -10.74], ["Si", 10.97, -4.18, -6.79], ["Si", 16.48, 9.35, -4.77], ["Si", 11.19, -4.16, -2.71], ["Si", 16.8, 9.34, -0.89], ["Si", 11.12, -4.11, -14.51], ["Si", 16.67, 9.33, -12.72], ["Zr", 1.82, 3.5, -10.62], ["Zr", 7.34, 11.54, -8.79], ["Zr", 1.81, 3.58, -6.74], ["Zr", 7.41, 11.55, -4.91], ["Zr", 1.86, 3.62, -2.9], ["Zr", 7.42, 11.4, -1.14], ["Zr", 7.67, 14.11, -1.03], ["Zr", 1.88, 3.64, -14.6], ["Zr", 7.46, 11.57, -12.77], ["Zr", 3.68, 8.77, -10.83], ["Zr", 3.65, 1.45, -8.71], ["Zr", 3.37, 6.01, -10.66], ["Zr", 3.67, 8.51, -6.81], ["Zr", 3.72, 1.53, -4.85], ["Zr", 3.63, 8.62, -3.0], ["Zr", 3.74, 1.55, -0.97], ["Zr", 3.58, 8.88, -14.77], ["Zr", 3.74, 1.46, -12.55], ["Zr", 3.94, 6.1, -14.38], ["Zr", 5.67, 13.58, -11.05], ["Zr", 5.53, 6.47, -8.64], ["Zr", 5.63, 13.86, -6.47], ["Zr", 5.54, 6.51, -4.88], ["Zr", 5.07, 11.17, -6.89], ["Zr", 5.55, 13.66, -3.01], ["Zr", 5.57, 6.58, -1.22], ["Zr", 5.59, 13.69, -14.58], ["Zr", 5.65, 6.14, -12.15], ["Zr", 5.79, 8.9, -12.89], ["Zr", 5.55, 3.54, -10.57], ["Zr", 11.15, 11.51, -8.78], ["Zr", 5.54, 3.6, -6.73], ["Zr", 11.17, 11.57, -4.92], ["Zr", 5.56, 3.63, -2.96], ["Zr", 11.13, 11.58, -1.04], ["Zr", 5.56, 3.61, -14.51], ["Zr", 11.08, 11.57, -12.64], ["Zr", 7.42, 8.54, -10.45], ["Zr", 7.4, 1.45, -8.7], ["Zr", 7.38, 8.66, -6.79], ["Zr", 7.41, 1.53, -4.85], ["Zr", 7.42, 8.66, -3.07], ["Zr", 7.37, 1.51, -0.95], ["Zr", 7.41, 8.93, -15.13], ["Zr", 7.43, 1.45, -12.55], ["Zr", 7.36, 6.17, -14.38], ["Zr", 9.26, 13.63, -10.67], ["Zr", 9.32, 6.52, -8.65], ["Zr", 3.66, -1.37, -6.8], ["Zr", 9.3, 6.54, -4.9], ["Zr", 3.84, -1.4, -3.09], ["Zr", 9.25, 6.57, -1.14], ["Zr", 3.82, -1.38, -14.38], ["Zr", 9.35, 6.3, -12.27], ["Zr", 9.07, 9.03, -12.76], ["Zr", 9.23, 3.53, -10.41], ["Zr", 9.38, -3.52, -8.99], ["Zr", 9.24, 3.6, -6.83], ["Zr", 9.4, -3.33, -4.45], ["Zr", 9.19, 3.61, -2.85], ["Zr", 9.26, -3.49, -0.86], ["Zr", 9.12, 3.6, -14.76], ["Zr", 14.82, 11.54, -12.67], ["Zr", 11.14, 8.62, -10.61], ["Zr", 11.13, 1.47, -8.71], ["Zr", 11.16, 8.64, -6.89], ["Zr", 11.06, 1.33, -4.78], ["Zr", 11.26, 4.07, -4.86], ["Zr", 11.21, 8.65, -3.02], ["Zr", 11.07, 1.51, -0.95], ["Zr", 11.12, 8.7, -14.73], ["Zr", 11.13, 1.29, -12.58], ["Zr", 10.97, 4.06, -12.62], ["Zr", 7.39, -1.43, -10.64], ["Zr", 13.04, 6.49, -8.73], ["Zr", 7.37, -1.28, -6.81], ["Zr", 12.95, 6.42, -4.88], ["Zr", 13.47, 10.99, -6.79], ["Zr", 13.47, 9.18, -4.99], ["Zr", 7.37, -1.37, -2.84], ["Zr", 12.87, 6.57, -0.94], ["Zr", 7.35, -1.36, -14.55], ["Zr", 12.81, 6.59, -12.71], ["Zr", 13.02, 3.55, -10.63], ["Zr", 12.96, -3.44, -8.67], ["Zr", 13.09, 3.57, -6.93], ["Zr", 12.92, -3.51, -4.77], ["Zr", 12.99, 3.58, -2.74], ["Zr", 13.05, -3.48, -0.87], ["Zr", 12.92, 3.68, -14.7], ["Zr", 13.0, -3.48, -12.61], ["Zr", 14.82, 8.64, -10.85], ["Zr", 14.69, 1.46, -8.46], ["Zr", 15.12, 8.43, -7.2], ["Zr", 14.75, 1.49, -4.8], ["Zr", 14.91, 8.66, -2.64], ["Zr", 14.81, 1.53, -0.97], ["Zr", 14.79, 8.73, -14.6], ["Zr", 14.6, 1.59, -12.79], ["Zr", 11.14, -1.4, -10.69], ["Zr", 16.52, 6.31, -9.15], ["Zr", 17.24, 9.01, -8.83], ["Zr", 11.04, -1.42, -6.71], ["Zr", 16.46, 6.59, -4.61], ["Zr", 11.09, -1.37, -2.83], ["Zr", 16.63, 6.58, -0.99], ["Zr", 11.08, -1.36, -14.55], ["Zr", 16.63, 6.55, -12.72]]}, "run_times": ["relaxations with the learned potential PET-MAD, and not DFT, 4 runs (192 atoms): 19 to 57 s each on 4 vCPUs (AMD EPYC, Intel Xeon).", "PBEsol relaxation, in VASP, 4 runs (192 atoms): 2,545 to 8,311 s each on 32 vCPUs (AMD EPYC).", "r²SCAN single point with optical matrix elements, in VASP, 6 runs (192 atoms): 1,855 to 4,428 s each on 32 vCPUs (AMD EPYC, Intel Xeon).", "PBEsol single point with optical matrix elements, in VASP, 6 runs (192 atoms): 1,626 to 3,035 s each on 32 vCPUs (AMD EPYC, Intel Xeon).", "LDA single point with optical matrix elements, in VASP, 6 runs (192 atoms): 1,354 to 4,230 s each on 32 vCPUs (AMD EPYC, Intel Xeon)."]}